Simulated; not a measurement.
{"formula": "Mg3BiSb", "space_group": "P-1", "property": "dielectric response", "method": {"name": "r²SCAN perturbation theory for the field, and r²SCAN+rVV10 finite displacements for the vibrations, at 0 K", "program": "dft", "known_error": "In our tests against measurements, in r²SCAN, electronic permittivities of main-group and closed-shell compounds were typically 4% too high (65 crystals), and static ones under 20 were 4% off (85, mostly measured at room temperature)."}, "notes": ["In our tests on crystals that have gaps under 1.5 eV and no Pb or Bi, the electronic permittivity was up to 40% off.", "The indices and the reflectance, at normal incidence, hold well below the gap and above the vibrations, and the polarisability is by Clausius and Mossotti's relation. A single permittivity is a mean over directions, and the single index and the reflectance follow from the mean electronic permittivity. The principal indices are listed lowest first, and the birefringence is their spread.", "Tensors have x along a and y in the plane of a and b, and a Born tensor is that of the atom at its site's listed position, with a row for each direction of the field. An element's sites are numbered in the structure's order.", "The listed frequencies are harmonic, at Γ and transverse, with each degenerate set given once. Stability away from Γ wasn't calculated.", "The remaining notes are on the crystal's structure and ground state.", "The ground state's two gaps alone don't show whether spin–orbit coupling has inverted the bands.", "Without spin–orbit coupling, the gap in r²SCAN+rVV10 of a compound of Pb, Bi or Po can be far wider than the real one, as it is in PbTe and Bi₂Te₃.", "With spin–orbit coupling a gap in r²SCAN+rVV10 is usually too narrow, unless the bands are inverted, so it needn't be nearer the real one than the gap without."], "caution": "Some of these results are doubtful; see the notes after them.", "structure": {"cell": {"a": 4.665, "b": 8.217, "c": 8.301, "alpha": 98.52, "beta": 90, "gamma": 106.22}, "sites": [["Mg", "2i", 0.0633, 0.1175, 0.2058], ["Mg", "2i", 0.1855, 0.3672, 0.5774], ["Mg", "2i", 0.3106, 0.6279, 0.9344], ["Bi", "2i", 0.1276, 0.2456, 0.8872], ["Sb", "2i", 0.3662, 0.7381, 0.6186]], "relaxed_in": "r²SCAN+rVV10", "starting_structure": "a calculated one from the Alexandria database"}, "values": {"static_permittivity": 14.0, "electronic_permittivity": 9.29, "ionic_permittivity": 4.73, "refractive_index": 3.05, "principal_refractive_indices": [3.038, 3.051, 3.053], "birefringence": 0.015, "reflectance_below_the_gap": 0.256, "electronic_polarisability_Å3_per_formula_unit": 26.5, "static_permittivity_tensor": [[14.1, 0, 0], [0, 13.8, -0.4], [0, -0.4, 14.1]], "electronic_permittivity_tensor": [[9.32, 0.01, 0], [0.01, 9.28, -0.04], [0, -0.04, 9.26]], "born_charges_e": [{"site": "Mg1", "mean": 2.18, "tensor": [[2.02, 0.01, 0.01], [0.02, 2.71, 0.33], [0, 0.26, 1.8]]}, {"site": "Mg2", "mean": 1.92, "tensor": [[1.97, 0, 0], [-0.01, 1.18, -0.48], [0, 0.01, 2.61]]}, {"site": "Mg3", "mean": 1.43, "tensor": [[1.57, 0.01, 0.01], [-0.01, 1.47, 0.21], [0, -0.18, 1.25]]}, {"site": "Bi", "mean": -2.54, "tensor": [[-1.69, -0.02, -0.01], [-0.02, -3.32, 0.17], [-0.01, 0.4, -2.61]]}, {"site": "Sb", "mean": -2.99, "tensor": [[-3.86, 0, 0], [0.01, -2.05, -0.23], [0, -0.5, -3.05]]}], "infrared_active_frequencies_cm-1": [38, 72, 98, 168, 170, 190, 200, 209, 217, 240, 259, 284], "permittivity_that_each_adds": [0.14, 0.07, 0.03, 0.03, 0.78, 0.27, 1.3, 1.13, 0.72, 0.15, 0.04, 0.07], "other_optical_frequencies_cm-1": [28, 46, 66, 71, 85, 115, 166, 182, 196, 201, 204, 226, 238, 263, 277], "highest_polar_longitudinal_frequency_cm-1": 289}, "ground_state": {"method": "r²SCAN+rVV10", "program": "dft", "energy_above_hull_meV_per_atom": 20, "magnetic_order": "none"}, "notes_on_the_results": {"notes": ["The least direct gap is only 1.12 eV in r²SCAN+rVV10, whose gaps are usually too narrow, and spin–orbit coupling is left out, so the electronic permittivity and the figures that follow from it may be far off.", "Of the 4.73 that the ions add to the mean permittivity, 1.30 comes from the vibration at 200 cm⁻¹ (kinetic energy 70% Mg and 30% Sb), 1.13 from that at 209 cm⁻¹ (82% Mg and 12% Sb) and 0.78 from that at 170 cm⁻¹ (84% Mg). The lowest vibration that adds 0.1 or more is at 38 cm⁻¹ (40% Bi, 40% Sb and 20% Mg), and adds 0.14. The polar vibrations' mean frequency, weighted by what each adds and taken over inverse squares, is 145 cm⁻¹.", "The lowest optical vibration's kinetic energy is 81% Bi and 10% Mg, and the highest one's 97% Mg.", "Spin–orbit coupling may invert the bands, and these values, which leave it out, could then be far off.", "The structure's symmetry forbids piezoelectricity.", "The remaining notes are on the crystal's structure and ground state.", "Another structure of this formula, one from the Materials Project in space group P3m1, lies 14 meV per atom below the crystal."]}, "run_times": {"this_property": ["r²SCAN+rVV10 finite-difference Γ-point phonons with their ground state (10 atoms, 84 k-points): 3.0 min on 16 vCPUs (Intel Xeon).", "r²SCAN DFPT permittivity and Born charges with their ground state (10 atoms, 84 k-points, 500-point k-mesh for the density and further k-points of its own for the field's response): 4.0 min on 16 vCPUs (Intel Xeon).", "Together these used 1.9 vCPU-hours."]}}